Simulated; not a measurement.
{"formula": "HfZrTiNi2Pd2As4", "space_group": "Pm", "property": "relaxed structure and formation energy", "method": {"name": "r²SCAN", "program": "dft", "known_error": "On compounds other than oxides and halides in our tests, it missed measured formation enthalpies by 0.06 eV per atom and volumes by 1.6% on average. Its competing phases and elements may have used any of our builds. Put on one zero, their energies agreed within 0.13 meV per atom in nine of ten, but about one magnetic run in fifty ended in another state."}, "notes": ["A learned potential took the relaxation's first steps, and DFT finished it. No distortion of lower symmetry was looked for, except any that an order of spins or orbitals brings, so the crystal may be unstable against one.", "The values with spin–orbit coupling rest on a further run, with no atom moved. All the others leave it out.", "The hull is built from a list of measured and predicted phases of these elements, in the same method. Most of those were relaxed by a learned potential and then loosely by DFT, which in a few left the potential's cell as it was.", "In our tests the cohesive energies of 22 transition metals missed by 0.4 eV per atom on average, and a compound carries its elements' errors in proportion.", "The states at the Fermi level are averaged over about 0.1 eV.", "A label such as Ni1 counts that element's sites, in the structure's order.", "The formation energy is relative to hcp Hf, ω-Zr (lower in r²SCAN than its usual form), ω-Ti (lower in r²SCAN than its usual form), ferromagnetic fcc Ni, fcc Pd (ferromagnetic in r²SCAN, unlike the real metal; the moments lower that metal by about 10 meV per Pd atom) and black As (not its usual form).", "Our list of phases has no other structure of this formula, so none was compared."], "structure": {"cell": {"a": 6.377, "b": 3.792, "c": 7.48, "beta": 91.55}, "sites": [["Hf", "1a", 0, 0, 0], ["Zr", "1b", 0.0724, 0.5, 0.3707], ["Ti", "1a", 0.5018, 0, 0.8692], ["Ni", "1a", 0.3944, 0, 0.2421], ["Ni", "1b", 0.6807, 0.5, 0.1256], ["Pd", "1a", 0.8979, 0, 0.6204], ["Pd", "1b", 0.1848, 0.5, 0.7476], ["As", "1a", 0.3322, 0, 0.5537], ["As", "1a", 0.7642, 0, 0.3005], ["As", "1b", 0.3081, 0.5, 0.0689], ["As", "1b", 0.7616, 0.5, 0.8147]], "relaxed_in": "r²SCAN", "before_relaxation": {"source": "a calculated one from the Open Quantum Materials Database", "space_group": "Pm", "cell": {"a": 6.382, "b": 3.816, "c": 7.531, "beta": 91.29}, "sites": [["Hf", "1a", 0, 0, 0], ["Zr", "1b", 0.0726, 0.5, 0.3708], ["Ti", "1a", 0.5017, 0, 0.8711], ["Ni", "1a", 0.3932, 0, 0.2421], ["Ni", "1b", 0.6832, 0.5, 0.1261], ["Pd", "1a", 0.8944, 0, 0.6214], ["Pd", "1b", 0.1858, 0.5, 0.7458], ["As", "1a", 0.3375, 0, 0.5544], ["As", "1a", 0.7646, 0, 0.302], ["As", "1b", 0.3075, 0.5, 0.0678], ["As", "1b", 0.7611, 0.5, 0.814]]}}, "values": {"formation_energy_eV_per_atom": -0.821, "energy_above_hull_meV_per_atom": 22, "cohesive_energy_eV_per_atom": 4.98, "band_gap_eV": 0.0, "states_at_fermi_level_per_eV_per_atom": 0.12, "unenhanced_sommerfeld_coefficient_mJ_per_K2_per_mol_of_atoms": 0.29, "density_g_per_cm3": 8.7, "volume_Å3_per_atom": 16.44, "magnetic_order": "none", "formation_energy_with_spin_orbit_eV_per_atom": -0.819, "band_gap_with_spin_orbit_eV": 0.0, "states_at_fermi_level_with_spin_orbit_per_eV_per_atom": 0.12, "dimensions_of_bonding": 3, "is_polar": true, "nearest_neighbours_Å": {"Ni–As": 2.35, "Pd–As": 2.51, "Ti–As": 2.56, "Hf–As": 2.74, "Zr–As": 2.75}, "neighbours": {"Hf": "5 As (1 at 2.74, 2 at 2.77 and 2 at 2.78 Å), 3 Pd (1 at 2.90 and 2 at 2.94 Å), 3 Ni (2 at 2.95 and 1 at 3.06 Å), 2 Ti at 3.30 and 3.37 Å and 2 Zr at 3.38 Å", "Zr": "5 As (1 at 2.75, 2 at 2.77 and 2 at 2.84 Å), 3 Pd (1 at 2.89 and 2 at 2.90 Å), 3 Ni (2 at 2.97 and 1 at 3.06 Å) and 2 Hf at 3.38 Å", "Ti": "5 As (2 at 2.56, 1 at 2.57 and 2 at 2.73 Å), 3 Ni (1 at 2.89 and 2 at 2.91 Å), 3 Pd (2 at 2.90 and 1 at 3.18 Å) and 2 Hf at 3.30 and 3.37 Å [1 more As at 3.59 Å]", "Ni1": "4 As (2 at 2.35, 1 at 2.37 and 1 at 2.39 Å), 2 Ni at 2.79 Å, 1 Ti at 2.89 Å, 2 Zr at 2.97 Å and 1 Hf at 3.06 Å", "Ni2": "4 As (2 at 2.36 and 2 at 2.40 Å), 2 Ni at 2.79 Å, 2 Ti at 2.91 Å, 2 Hf at 2.95 Å and 1 Zr at 3.06 Å", "Pd1": "4 As (1 at 2.52, 2 at 2.56 and 1 at 2.83 Å), 2 Pd at 2.78 Å, 1 Hf at 2.90 Å, 2 Zr at 2.90 Å and 1 Ti at 3.18 Å", "Pd2": "4 As (1 at 2.51, 2 at 2.58 and 1 at 2.76 Å), 2 Pd at 2.78 Å, 1 Zr at 2.89 Å, 2 Ti at 2.90 Å and 2 Hf at 2.94 Å [PdAs₄ tetrahedron, angles 95 to 118°]", "As1": "1 Ni at 2.37 Å, 1 Ti at 2.57 Å, 3 Pd (2 at 2.58 and 1 at 2.83 Å) and 2 Zr at 2.84 Å", "As2": "3 Ni (2 at 2.36 and 1 at 2.39 Å), 1 Pd at 2.52 Å, 1 Hf at 2.74 Å and 2 Zr at 2.77 Å", "As3": "3 Ni (2 at 2.35 and 1 at 2.40 Å), 1 Pd at 2.51 Å, 2 Ti at 2.73 Å, 1 Zr at 2.75 Å and 2 Hf at 2.77 Å", "As4": "1 Ni at 2.40 Å, 3 Pd (2 at 2.56 and 1 at 2.76 Å), 2 Ti at 2.56 Å and 2 Hf at 2.78 Å"}, "shortest_distances_of_other_pairs_Å": {"Hf–Hf": 3.79, "Zr–Zr": 3.79, "Ti–Ti": 3.79}, "lowest_mixture_of_other_formulas": [{"formula": "Ti3Ni4As4", "space_group": "Pm", "share_of_atoms": 0.333, "formation_energy_eV_per_atom": -0.76, "structure_is_from": "OQMD"}, {"formula": "Hf3Pd4As4", "space_group": "Pm", "share_of_atoms": 0.323, "formation_energy_eV_per_atom": -0.847, "structure_is_from": "OQMD"}, {"formula": "Zr2Ni3As3", "space_group": "Pnma", "share_of_atoms": 0.162, "formation_energy_eV_per_atom": -0.861, "structure_is_from": "OQMD"}, {"formula": "Zr3Pd4As4", "space_group": "Pm", "share_of_atoms": 0.153, "formation_energy_eV_per_atom": -0.934, "structure_is_from": "OQMD"}, {"formula": "ZrAs", "space_group": "P6_3/mmc", "share_of_atoms": 0.017, "formation_energy_eV_per_atom": -1.332, "structure_is_from": "the Materials Project"}, {"formula": "HfPd3", "space_group": "P6_3/mmc", "share_of_atoms": 0.011, "formation_energy_eV_per_atom": -0.881, "structure_is_from": "the Materials Project"}], "energy_above_that_mixture_meV_per_atom": 22}, "notes_on_the_results": {"notes": ["Through its 5 As, Hf shares edges with 2 Hf, 2 Zr, 2 Ti, 3 Ni and 3 Pd, and corners with 4 Ti, 5 Ni and 3 Pd. Through its 5 As, Zr shares edges with 2 Hf, 2 Zr, 3 Ni and 3 Pd, and corners with 4 Ti, 5 Ni and 3 Pd. Through its 5 As, Ti shares edges with 2 Hf, 2 Ti, 3 Ni and 3 Pd, and corners with 4 Hf, 4 Zr, 3 Ni and 5 Pd. Through its 4 As, Ni1 shares edges with 1 Hf, 2 Zr, 1 Ti and 2 Ni, and corners with 3 Hf, 2 Zr, 3 Ti, 2 Ni (Ni–As–Ni 107°) and 6 Pd. Through its 4 As, Ni2 shares edges with 2 Hf, 1 Zr, 2 Ti and 2 Ni, and corners with 2 Hf, 3 Zr, 2 Ni (Ni–As–Ni 107°) and 6 Pd. Through its 4 As, Pd1 shares edges with 1 Hf, 2 Zr, 1 Ti and 2 Pd, and corners with 3 Hf, 3 Ti, 6 Ni and 2 Pd (Pd–As–Pd 96°). Through its 4 As, Pd2 shares edges with 2 Hf, 1 Zr, 2 Ti and 2 Pd, and corners with 3 Zr, 2 Ti, 6 Ni and 2 Pd (Pd–As–Pd 95°).", "No lower state came from starting with parallel or opposed spins.", "It has no gap, as the valence and conduction bands overlap, by at least 0.29 eV.", "With spin–orbit coupling it has no gap, as the valence and conduction bands overlap by at least 0.28 eV. Without it there is none, as they overlap by at least 0.29 eV. The two overlaps come from different k-points, so a change in them needn't all be the coupling's."]}, "run_times": {"relaxation_and_ground_state": ["The learned potential PET-OMat, first guess at the structure, which DFT may not use (11 atoms): 8 s on 4 vCPUs (AMD EPYC).", "r²SCAN single point, 4 runs (11 atoms): from 25 s (180 k-points, light settings) to 36 s (54 k-points, spin-polarised) on 4 vCPUs (AMD EPYC), summing to 2.1 min.", "r²SCAN single point, 8 runs: from 15 s (11 atoms, 192 k-points, spin-polarised, light settings) to 43 s (22 atoms, 96 k-points, spin-polarised, light settings) on 16 vCPUs (AMD EPYC), summing to 3.7 min.", "r²SCAN relaxation (11 atoms, 210 k-points, 6 steps): 26 s on 16 vCPUs (AMD EPYC).", "r²SCAN single point with band energies, 3 runs (11 atoms, 240 k-points): from 16 s (bands at 25 k-points) to 67 s (bands at 1,148 k-points) on 16 vCPUs, summing to 2.1 min.", "r²SCAN single point with band energies (11 atoms, 240 k-points, bands at 10 k-points): 43 s on 4 vCPUs (AMD EPYC).", "r²SCAN single point with density of states (11 atoms, 96 k-points, 768-point k-mesh for the density of states): 22 s on 16 vCPUs (AMD EPYC).", "r²SCAN+SOC single point with density of states (11 atoms, 96 k-points, 768-point k-mesh for the density of states): 74 s on 16 vCPUs (AMD EPYC).", "r²SCAN+SOC single point with band energies (11 atoms, 96 k-points, bands at 14 k-points): 30 s on 16 vCPUs (AMD EPYC).", "Together these used 2.4 vCPU-hours."]}}